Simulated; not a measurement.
{"formula": "NaFe2Br8", "space_group": "P-1", "property": "effective masses", "method": {"name": "r²SCAN+U+rVV10 without spin–orbit coupling or phonons, as the bare bands' conductivity masses, averaged over each edge's carriers at 300 K", "program": "The DFT code and BoltzTraP2 26.3.1"}, "notes": ["A carrier's mass is the harmonic mean over directions.", "The distance to the next band is the least at one k-point, among the states within 0.1 eV of the edge.", "The moments are held in their order, which a real crystal may have lost at 300 K. Another order, even of nearly the same energy, can halve or double a heavy mass.", "Values are capped at 50 mₑ. A heavier mass is only rough, and the interpolation's noise can make it far too light.", "These masses can depend strongly on the U, and with the same U two codes differed by a quarter in one of our tests. Real carriers in such a crystal may hop as small polarons, which are left out.", "The remaining notes are on the crystal's structure and ground state.", "In our tests on five chlorides and bromides, the gap in r²SCAN with a U was up to 1.5 eV too narrow.", "r²SCAN+U+rVV10 can choose the wrong magnetic order, or give one to a crystal that really has none."], "caution": "Some of these results are doubtful; see the notes after them.", "values": {"electron_mass_mₑ": "over 50", "electron_masses_by_direction_mₑ": {"at 12° from [01−1]": 48, "at 27° from [111]": "over 50", "at 5° from [1−1−1]": "over 50"}, "electron_density_of_states_mass_mₑ": 16, "effective_density_of_conduction_states_at_300_K_per_cm3": 1.5e+21, "distance_to_the_next_conduction_band_of_its_spin_eV": 1.23, "hole_mass_mₑ": 4.3, "hole_masses_by_direction_mₑ": {"at 10° from [110]": 1.9, "at 12° from the normal to the ab plane": 6.3, "at 7° from [1−10]": 42}, "hole_density_of_states_mass_mₑ": 6.0, "effective_density_of_valence_states_at_300_K_per_cm3": 3.7e+20, "distance_to_the_next_valence_band_of_its_spin_eV": 0.02}, "structure": {"cell": {"a": 6.597, "b": 6.627, "c": 8.185, "alpha": 91.63, "beta": 96.61, "gamma": 100.98}, "sites": [["Na", "1a", 0, 0, 0], ["Fe", "2i", 0.3473, 0.8247, 0.7269], ["Br", "2i", 0.1654, 0.6629, 0.472], ["Br", "2i", 0.2252, 0.6545, 0.9519], ["Br", "2i", 0.2844, 0.1582, 0.7519], ["Br", "2i", 0.3002, 0.1736, 0.2862]], "relaxed_in": "r²SCAN+U+rVV10 (U = 2.5 eV on Fe)", "starting_structure": "a calculated one from the Alexandria database"}, "ground_state": {"method": "r²SCAN+U+rVV10", "program": "dft", "energy_above_hull_meV_per_atom": 88, "magnetic_order": "antiferromagnetic"}, "notes_on_the_results": {"notes": ["Electrons: 48.4 mₑ at 12° from [01−1], 98 at 27° from [111] and 330 at 5° from [1−1−1], with a harmonic mean of 89. Their density-of-states mass, with all bands and valleys, is 15.5 mₑ. At the edge's own wavevector, the next band of its spin lies 1.30 eV higher. Among the states within 0.1 eV of the edge, that vertical distance falls to about 1.23 eV.", "The gap of these bands, 0.76 eV, is well under HSE06's, 1.49, but HSE06 can overstate the gaps of such compounds, so either may be the nearer.", "The magnetic cell is twice as large as the crystal's primitive cell. That folds the bands, so the next band can be the same one, brought from another wavevector.", "The remaining notes are on the crystal's structure and ground state.", "The crystal's relaxation began in space group C2/m with 11 atoms in the primitive cell, and didn't keep that symmetry."], "on_the_method": {"known_error": "We have no test on magnets or on bands as narrow as its electrons' and holes', whose masses depend strongly on the functional and the U, and whose real carriers often hop as small polarons."}}, "run_times": {"this_property": ["r²SCAN+U+rVV10 single point with band energies, 6 runs (22 atoms, 72 k-points, spin-polarised): from 28 s (bands at 2 k-points) to 3.5 min (bands at 320 k-points) on 16 vCPUs (Intel Xeon), summing to 14 min.", "BoltzTraP2, band interpolation and Boltzmann transport (22 atoms, 20 bands, 558 irreducible k-points): 9 s on 4 vCPUs (AMD EPYC).", "Together these used 3.7 vCPU-hours."]}}